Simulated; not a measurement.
{"formula": "MgZn7Se8", "space_group": "F-43m", "property": "vacancy", "of": {"defect": "Zn vacancy", "site": ["Zn", "4b", 0.5, 0.5, 0.5], "charge": 0}, "method": {"name": "r²SCAN supercell, relaxed in a fixed cell", "program": "dft", "known_error": "In 25 pure metals the vacancy's energy was 0.3 eV from the measured one on average and up to 1.1 eV off, and five vacancies other than O's in compounds with a gap were 0.2 to 1.1 eV too low; no alloy or metallic compound was checked, and of magnetic compounds only two oxides, whose O vacancies were 0.3 and 0.9 eV too high."}, "notes": ["It is in a supercell of 64 atoms that repeats every 11.4 Å.", "In the compound the chemical potential of Zn is at most its element's, and wherever it is lower, the vacancy costs less by as much.", "A hybrid might put the form with bonded anions lowest, since a functional without exact exchange favours holes that are spread out. HSE with 34.5% exact exchange and spin–orbit coupling puts the Te–Te pair of CdTe's Cd vacancy 0.52 eV under the tetrahedral form (Kavanagh et al., arXiv:2103.00984).", "This functional tends to spread holes that may really be localised, with a distortion and a deep level, and no starting structure was made to localise a single one.", "Only the neutral defect was calculated, though in a crystal with a gap a charged one may cost less.", "An element's sites are numbered in the order in which the structure lists them.", "The remaining notes are on the crystal's structure and ground state.", "The gap in r²SCAN is typically 20 to 30% too narrow, by our tests."], "values": {"formation_energy_with_its_atom_put_in_its_element_eV": 3.86, "the_same_with_no_atom_moved_eV": 3.96, "element_as": "hcp Zn (space group P6_3/mmc)", "change_of_net_moment_muB": null}, "structure": {"cell": {"a": 11.402}, "sites": [["Mg", "4a", 0, 0, 0], ["Zn", "4b", 0.5, 0.5, 0.5], ["Zn", "24g", 0, 0.25, 0.25], ["Se", "16e", 0.128, 0.128, 0.128], ["Se", "16e", 0.6251, 0.6251, 0.6251]], "relaxed_in": "r²SCAN", "starting_structure": "an ordered model of a disordered alloy, made by putting other elements into a structure from the Materials Project or the Crystallography Open Database and relaxing it with the learned potential PET-OMat"}, "ground_state": {"method": "r²SCAN", "program": "dft", "energy_above_hull_meV_per_atom": 9, "magnetic_order": "none"}, "notes_on_the_results": {"notes": ["Of the sites that DFT relaxed, the cheapest is Zn1. The energy with no atom moved is rough, since it adds the gain by relaxing as found on the relaxation's coarser k-points.", "Relaxing moves the nearest atoms: 4 Se by 0.06 Å inwards.", "It has a moment of 1.41 μB. This cell's electrons don't divide between the spins in whole numbers, as a lone defect's would, so its moment is unsure. The crystal's gap in r²SCAN is 1.95 eV, and the vacancy leaves 2.0 holes in the valence band or near it.", "The final run's finer k-points raised the vacancy's energy by 0.11 eV, which is included. A learned potential (PET-OMat) gave DFT its first guesses, and found no other low minimum by pushing the atoms around this vacancy. Four further starting structures for DFT had a new bond between two of the vacancy's anions. Those gave no clearly lower form. Also relaxed: Zn2 from its first guess, 0.03 eV higher (its largest move is Se's 0.14 Å); Zn1 from a starting structure with bonded anions, 0.27 eV higher (its largest move is Se's 0.81 Å and its shortest new contact is Se–Se at 2.44 Å); Zn2 from a starting structure with bonded anions, 0.31 eV higher (its largest move is Se's 0.87 Å and its shortest new contact is Se–Se at 2.43 Å)."]}, "run_times": {"this_property": ["The learned potential PET-OMat, relaxations of a supercell with a vacancy (63 atoms, 2 defect positions): 26 s on 16 vCPUs (Intel Xeon).", "r²SCAN relaxation in a fixed cell, 6 runs (4 k-points): from 19 s (63 atoms, 4 steps) to 42 s (63 atoms, 6 steps) on 16 vCPUs (AMD EPYC), summing to 2.9 min.", "r²SCAN relaxation in a fixed cell, 2 runs (63 atoms, 4 k-points): 4 s (6 steps) and 4 s (spin-polarised, 3 steps) on one H100 GPU.", "r²SCAN relaxation in a fixed cell, 2 runs (63 atoms, 4 k-points): 62 s (6 steps) and 3.9 min (9 steps) on 4 vCPUs (Intel Xeon).", "r²SCAN single point, 14 runs: from 7 s (16 atoms, 16 k-points) to 6.5 min (63 atoms, 4 k-points, spin-polarised) on 4 vCPUs, summing to 24 min.", "r²SCAN single point, 10 runs (63 atoms, spin-polarised): from 33 s (4 k-points) to 96 s (3×3×3 k-mesh) on 16 vCPUs (AMD EPYC), summing to 9.2 min.", "Together these used 5.3 vCPU-hours and 8 s of an H100.", "Its runs, timed or not, include those on the perfect crystal, but not any shared ones behind its element's energy."]}}